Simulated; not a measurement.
{"formula": "CeCoSiH", "space_group": "P4/nmm", "property": "magnetic ground state among collinear orders", "method": {"name": "r²SCAN", "program": "dft", "known_error": "On compounds of Ce, Yb and the actinides in our tests, it told rightly whether a magnet has a net moment or is an antiferromagnet in 29 of 41, and gave moments to 30 of 43 that have no magnetic order. Its competing phases and elements may have used any of our builds. Put on one zero, their energies agreed within 0.13 meV per atom in nine of ten, but about one magnetic run in fifty ended in another state."}, "notes": ["The moments are spins alone, and a site's is that within a sphere whose radius is about 0.4 of its atom's shortest bond.", "r²SCAN leaves the 4f electron of trivalent Ce at the Fermi level, which can make an insulator a metal. A partly filled 4f shell has several states in r²SCAN, and a calculation can end in one that is up to 0.1 eV per atom above the lowest.", "r²SCAN can give a metal moments that are too large, or that the real one lacks, and can choose the wrong order.", "The moment on Ce is the spin alone, without the orbital moment, which opposes the spin and is usually larger."], "caution": "Some of these results are doubtful; see the notes after them.", "values": {"magnetic_order": "antiferromagnetic", "kind_of_order_is_decided_in_this_method": true, "net_moment_μB_per_formula_unit": 0.0, "site_moments_μB": {"Ce": [0.7, -0.7], "Co": [0.1, -0.1]}, "list_of_orders": [{"order": "the ground state's order (spins opposed in half of the Ce–Ce pairs at 3.89 Å and all at 5.50 Å)", "energy_meV_per_magnetic_atom": -46}, {"order": "parallel spins", "energy_meV_per_magnetic_atom": -33}, {"order": "spins opposed in 3/4 of the Ce–Ce pairs at 3.89 Å and none at 5.50 Å", "energy_meV_per_magnetic_atom": -27}, {"order": "spins opposed in all of the Co–Co pairs at 2.75 Å, half of the Ce–Ce pairs at 3.89 Å, none at 5.50 Å and half of the Ce–Co pairs at 3.17 Å (0.2 μB on Co)", "energy_meV_per_magnetic_atom": -25}, {"order": "parallel spins (0.2 μB on Co)", "energy_meV_per_magnetic_atom": 0}]}, "structure": {"origin_choice": 2, "cell": {"a": 3.886, "c": 7.756}, "sites": [["Ce", "2c", 0.25, 0.25, 0.3229], ["Co", "2a", 0.75, 0.25, 0], ["Si", "2c", 0.25, 0.25, 0.8501], ["H", "2b", 0.75, 0.25, 0.5]], "relaxed_in": "r²SCAN", "starting_structure": "a calculated one, made by putting other elements into a structure from the Materials Project or the Crystallography Open Database and relaxing it with the learned potential PET-OMat"}, "ground_state": {"method": "r²SCAN", "program": "dft", "energy_above_hull_meV_per_atom": 0}, "notes_on_the_results": {"notes": ["By their coarse meshes of k-points, the list's energies can be several meV off.", "Spins are opposed in half of the Ce–Ce pairs at 3.89 Å and in all at 5.50 Å. The spins form alternating (102) layers, 2.7 Å apart.", "This is the lowest state found from 19 collinear starts. The list's distances and energies, per Ce, are from rougher runs with fewer k-points, on one structure close to the final one. With the two compared states relaxed and with the full k-points, this state lies 35 meV per Ce below the state whose large Co spins are parallel. The list leaves out further states, from +0.4 up.", "In its magnetic order, a distortion shifts atoms by up to 0.01 Å, which is averaged out in the structure that is given."]}}